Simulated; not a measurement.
{"formula": "NaTlWF6", "space_group": "P-31c", "property": "refractive index and optical absorption", "method": {"name": "r²SCAN+U by independent particles, moved to HSE06's gap, without excitons, local fields, phonons or spin–orbit coupling", "program": "dft", "known_error": "We have no test on magnets, and in our tests on 54 other crystals with direct gaps over 1.2 eV, it missed the refractive index measured below the gap by 3% on average."}, "notes": ["In a magnet one shift for all transitions is crude, and those within an ion's own shell, which colour many such crystals, are missing. With Tl, spin–orbit coupling could lower the edge by anything from almost nothing to about 1.2 eV, and no value from this spectrum is corrected for that. If p, d or f levels of Tl and W form a band edge, spin–orbit coupling mixes them, which can brighten a weak or forbidden transition, though not one that parity forbids, and can shrink the spread between polarisations.", "Spin–orbit coupling, which is left out, may change the gap and this spectrum.", "The onsets share the error of HSE06's gap. In our one test on a magnet of a 4d or 5d metal HSE06's gap was about 2 eV wider than the measured one, and in 44 magnetic insulators of 3d metals it missed by 0.7 eV on average.", "Coordinates of k are in the reciprocal axes of the conventional cell.", "The remaining notes are on the crystal's structure and ground state.", "The gap in r²SCAN+U may be too narrow, but a U on Mo or W can also open a gap in a crystal that is really a metal.", "The magnetic orders were compared without spin–orbit coupling, which is strong on W, and can change which is lowest.", "r²SCAN+U can choose the wrong magnetic order, or give one to a crystal that really has none."], "caution": "Some of these results are doubtful; see the notes after them.", "values": {"refractive_index_at_long_wavelengths": 1.58, "electronic_permittivity": 2.49, "refractive_index_at_589_nm": 1.6, "refractive_index_at_589_nm_by_polarisation": {"across c": 1.6, "along c": 1.61}, "birefringence_at_long_wavelengths": 0.005, "birefringence_at_589_nm": 0.007, "abbe_number": null, "onset_of_direct_absorption_at_1_per_μm_eV": 3.73, "onset_above_band_gap_eV": 1.77, "onset_of_direct_absorption_at_10_per_μm_eV": 6.07, "direct_absorption_at_589_nm_per_μm": 0.2, "efficiency_of_an_ideal_solar_cell_0.5_μm_thick_by_direct_absorption_percent": 1.5}, "structure": {"cell": {"a": 5.745, "c": 11.713}, "sites": [["Na", "2c", "1/3", "2/3", 0.25], ["Tl", "2b", 0, 0, 0], ["W", "2d", "2/3", "1/3", 0.25], ["F", "12i", 0.0432, 0.392, 0.653]], "relaxed_in": "r²SCAN+U (U = 3 eV on W)", "starting_structure": "a calculated one from the Alexandria database"}, "ground_state": {"method": "r²SCAN+U", "program": "dft", "energy_above_hull_meV_per_atom": 31, "magnetic_order": "ferromagnetic", "kind_of_order_is_decided_in_this_method": false}, "notes_on_the_results": {"notes": ["Every transition is moved down by 0.24 eV, which makes the least direct gap 1.99 eV, as in HSE06. The band gap in HSE06 is 1.96 eV, and without phonons nothing is absorbed between the two.", "The transition across r²SCAN+U's least direct gap, at a point near k = (0.64, −0.32, 0.3), is weak: its Kane energy 2|p|²/m is 0.01 eV, as a mean over polarisations (0.02 across c and 0.00 along c). That is summed over the 2 transitions within about 0.03 eV of the lowest. No transition at that point up to 3.0 eV higher has a mean Kane energy of 1 eV.", "Direct absorption that is under 1 per μm, but can still matter in a thick piece, begins at the least direct gap of 1.99 eV.", "Some polarisation reaches 1 per μm at 3.67 eV, and at 3.96 eV all of them do, a spread of 0.29 eV. By axis, it is first reached at 3.67 eV across c and 3.96 eV along c.", "Up to 9 eV, the mean ε₂, smoothed by 0.1 eV, has peaks of 0.32 at 4.6 eV, 3.8 at 6.5 eV, 4.1 at 7.5 eV and 2.7 at 8.5 eV.", "Light of 589 nm lies above the direct gap, so the index there is the real part of a complex one, which we haven't tested and which can change fast with the wavelength. The mean index rises by 0.0150 from 656 to 486 nm, for an Abbe number of 40.2, which doesn't count, since the crystal absorbs at or near those wavelengths.", "Sunlight (AM1.5G) offers 15.5 mA/cm² above the band gap of 1.96 eV, of which a film 500 nm thick on a mirror, with no reflection at its front, absorbs 1.0. With only the radiative loss of a perfect absorber with that gap, a film's efficiency would be 1.5%.", "The remaining notes are on the crystal's structure and ground state.", "The magnetic order is undecided, since the lowest states are too close to rank with confidence.", "The gap depends on the order: in r²SCAN+U and on the same k-points, another state, with opposed spins and no net moment, has a gap that is 0.13 eV wider."]}, "run_times": {"this_property": ["HSE06 single point with band energies, 2 runs (18 atoms, 32 k-points, bands at 2 k-points, spin-polarised): 63 s to 2.2 min each on 16 vCPUs (Intel Xeon).", "PBEsol+U single point, 2 runs (18 atoms, 12 k-points, spin-polarised): 10 to 12 s each on 4 vCPUs (Intel Xeon).", "PBEsol+U search for the lowest filling of the orbitals (18 atoms, 12 k-points, spin-polarised, light settings): 2.5 min on 4 vCPUs (Intel Xeon).", "r²SCAN+U single point with independent-particle optics (18 atoms, 150 k-points, 75-point k-mesh for the optics, 156 bands, k·p interpolation between the k-points, spin-polarised): 56 s on 16 vCPUs (Intel Xeon).", "r²SCAN+U single point with independent-particle optics (18 atoms, 150 k-points, 1 k-point for the optics, 39 empty bands, spin-polarised): 32 s on 16 vCPUs (Intel Xeon).", "Together these used 86 vCPU-minutes."]}}